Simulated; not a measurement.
{"material": "amorphous SiO₂/largely crystalline HfO₂ with an oxide layer of 50% B and 50% Pa, at 3.6×10¹⁴ cations/cm²", "family": "thinner and thicker dipole layers between amorphous silica and largely crystalline hafnia", "design": {"dopant": "Pa", "codopant": "B", "share": 50, "cations": 4}, "added_cations_1e14_per_cm2": {"B": 1.81, "Pa": 1.81}, "method": "Learned potentials made this structure. NEP89 quenched the two films, and PET-MAD relaxed them, and then, with every mass set to 25 u, melted the middle of the stack at 5000 K, held it at 3200 K for 4.5 ps, cooled it to 1400 K in 9 ps and then to 100 K, and relaxed it. r²SCAN at 500 eV (PAW, Γ point, dipole correction) then relaxed it for up to 12 steps, towards 0.12 eV/Å. Atoms tagged 0 stayed where the potentials put them, and those tagged 2 moved as one body. The undoped stacks' and crystalline oxides' values were calculated beforehand in the DFT code, with the same PAW files. A threshold shift is the vacuum step of a blank, which is the same stack with a layer of HfO₂, less this stack's. The blank's layer has as many cations as this one. What HSE06 adds to the blank is taken from a blank with eight. No cell was tested for whether bonds still join the silica to the hafnia.", "check_against_measurements": "At this dose the method failed its check. With La, Al and Y, mean shifts from the blank were 0.165 V off, where predicting no shift gives 0.166, though the three came out in the measured order. From the stack with no layer, which wasn't the check's zero, they were 0.05 V off. The measured values were interpolated or scaled from other doses, and the other elements and quantities are unchecked at this one. No measured shift was compared for B. No measured shift was compared for Pa.", "limits": "There is no silicon channel, gate metal or fixed charge, and the layer was put at the interface by hand. The potentials have no explicit long-range electrostatics. PET-MAD's energies favour large dipoles more than r²SCAN's do, so it probably exaggerates differences between layers. The slab's free faces can set its gap. The melt's height is fixed by an assumed volume for each oxide, which the added thickness mostly repeats.", "note": "This is one small glass. Its step scatters from glass to glass by 0.6 to 1.2 V, depending on the layer, so only the mean of many is a prediction. A state's shares are as the DFT code divides it among the atoms, and another division would give other shares.", "zero_of_the_shifts": "The blank only adds HfO₂ to HfO₂, which should shift nothing, yet its vacuum step lies 0.21 ± 0.05 V from that of the stack with no layer, for an unknown cause. So the zero of these shifts is unsure by about that much, and those from the blank were mostly more negative than the measured ones.", "threshold_shift_of_all_cells_V": {"mean": -0.231, "standard_error": 0.065, "cells": 126, "mean_from_the_stack_with_no_layer": -0.014}, "r2SCAN": {"vacuum_step_hafnia_less_silica_eV": -0.782, "slab_gap_eV": 3.538, "highest_filled_state_shares": {"Si": 0.0, "O": 0.71, "Hf": 0.02, "Pa": 0.27, "B": 0.0}, "lowest_empty_state_shares": {"Si": 0.0, "O": 0.12, "Hf": 0.03, "Pa": 0.86, "B": 0.0}, "threshold_shift_V": -0.398, "largest_force_left_eV_per_angstrom": 0.088, "dopants": {"B": {"effective_coordination_number": 2.92, "oxygen_bond_angstrom": 1.375, "share_of_its_oxygens_on_Si": 0.0, "share_of_its_oxygens_on_Hf": 0.83}, "Pa": {"effective_coordination_number": 2.4, "oxygen_bond_angstrom": 1.966, "share_of_its_oxygens_on_Si": 0.0, "share_of_its_oxygens_on_Hf": 0.4}}, "Si_O_Si_bridges": 48, "oxygens_on_one_Si": 0, "O_O_bonds": 0}, "structure_from_the_learned_potentials": {"cell_angstrom": [10.5, 10.5, 28.0], "elements": "Si O O O O O O O O O Si Si O Si O O O O O Si O O Si Si Si O O Si O O O O O Si Si Si Si O O O Si O Si O O Si O Si O O O O O O O Si Si O O Si O Si Si O O Si O O O O O Si Hf Hf O Hf Hf O O O Hf O Hf O O O O O O O O O O O Hf Hf O O O O O O O O O O O Hf O O O Hf O Hf Hf O Hf O O Hf O Hf Hf O O Hf O O Hf O O Hf Hf O Hf O O O Hf O Hf O O Hf O Pa B O Pa O O O B O O O", "tags": "010010000000111110100001100110100011110101010110101010110010011000011110111212122212222222211122112221121221121212111212122211122111212111121221111111111111", "positions_angstrom": [[1.001, 0.464, 6.274], [0.842, 9.3, 9.997], [0.733, 9.462, 5.647], [10.414, 1.648, 5.932], [2.741, 8.95, 11.996], [9.079, 9.995, 8.611], [3.467, 5.588, 7.486], [7.79, 6.24, 5.286], [2.524, 7.428, 5.66], [0.857, 7.606, 7.598], [3.625, 1.691, 6.737], [9.263, 5.832, 5.868], [9.132, 1.858, 12.333], [4.203, 9.579, 11.629], [6.298, 1.964, 12.352], [7.602, 4.078, 12.201], [7.315, 6.65, 11.656], [1.061, 4.887, 7.835], [0.603, 0.011, 12.291], [0.24, 6.236, 8.228], [2.949, 3.075, 7.224], [9.174, 3.035, 7.965], [0.988, 7.881, 5.996], [8.155, 5.303, 11.32], [2.349, 3.742, 11.265], [4.939, 6.402, 5.337], [7.831, 2.153, 5.907], [0.081, 1.46, 11.664], [0.311, 6.424, 9.81], [4.55, 7.909, 7.418], [4.9, 1.849, 10.132], [6.599, 3.22, 7.965], [0.977, 0.293, 7.879], [2.572, 4.368, 8.098], [7.723, 2.519, 11.797], [0.053, 10.428, 9.125], [0.519, 6.2, 11.403], [7.436, 9.014, 10.467], [10.41, 6.859, 5.276], [5.366, 8.513, 12.036], [3.802, 6.824, 6.452], [7.78, 2.342, 10.18], [9.294, 2.764, 6.342], [8.067, 4.83, 9.738], [5.089, 1.95, 6.07], [6.436, 7.834, 11.01], [2.681, 3.926, 9.668], [7.906, 3.385, 8.942], [1.205, 2.641, 11.701], [3.947, 0.714, 7.971], [1.956, 6.392, 14.345], [9.305, 6.053, 7.492], [10.363, 1.204, 10.084], [6.349, 5.993, 7.447], [1.784, 5.217, 11.7], [4.778, 1.954, 11.748], [7.565, 9.588, 8.941], [6.233, 4.165, 5.511], [0.596, 7.703, 12.076], [6.339, 5.727, 5.841], [6.504, 0.295, 8.716], [4.966, 0.547, 9.18], [1.162, 9.146, 11.569], [2.498, 0.951, 5.826], [7.126, 8.416, 7.922], [6.422, 2.822, 6.378], [9.533, 4.225, 5.616], [9.653, 5.513, 11.872], [5.66, 7.184, 9.739], [3.738, 3.201, 11.991], [4.395, 9.784, 10.031], [5.906, 7.376, 8.153], [1.762, 2.871, 18.538], [8.879, 2.942, 18.572], [8.693, 4.298, 17.082], [8.82, 7.041, 22.296], [5.361, 8.117, 18.612], [1.816, 8.295, 20.711], [3.699, 6.878, 18.84], [1.819, 0.32, 20.906], [3.568, 9.707, 21.195], [5.318, 8.295, 20.713], [7.084, 5.434, 17.467], [0.072, 5.891, 22.719], [3.568, 3.084, 22.666], [8.819, 5.568, 20.91], [0.069, 8.331, 22.668], [5.317, 3.045, 20.71], [7.065, 3.083, 22.665], [7.068, 8.334, 22.671], [3.57, 0.644, 22.72], [5.331, 9.423, 17.09], [3.57, 4.204, 19.048], [5.487, 6.783, 16.761], [3.569, 4.456, 21.195], [0.069, 9.706, 21.198], [3.56, 9.449, 18.969], [8.492, 6.904, 16.777], [0.069, 3.083, 22.664], [7.068, 0.644, 22.724], [1.819, 3.046, 20.71], [7.007, 9.479, 19.056], [0.07, 4.12, 19.069], [3.569, 5.893, 22.722], [9.993, 0.091, 15.311], [8.818, 8.295, 20.713], [5.321, 0.32, 20.906], [0.184, 0.197, 17.357], [10.197, 4.75, 14.779], [5.318, 5.57, 20.906], [5.352, 4.277, 17.124], [7.068, 9.706, 21.2], [1.969, 4.289, 17.03], [1.82, 7.04, 22.293], [5.278, 2.782, 18.576], [3.219, 9.938, 15.244], [6.896, 0.256, 17.369], [8.818, 0.319, 20.91], [4.435, 7.43, 14.763], [5.319, 1.791, 22.293], [10.396, 7.787, 15.18], [8.818, 1.792, 22.295], [5.318, 7.041, 22.296], [7.067, 5.894, 22.72], [3.539, 1.705, 18.762], [3.542, 0.21, 17.236], [7.093, 1.73, 18.741], [0.069, 0.644, 22.72], [1.82, 1.793, 22.293], [0.119, 6.909, 18.334], [0.073, 9.389, 19.069], [1.867, 8.016, 18.593], [7.067, 4.457, 21.195], [2.275, 6.904, 16.821], [0.07, 4.457, 21.194], [5.261, 1.418, 16.971], [7.072, 4.217, 19.088], [10.492, 1.655, 18.73], [8.888, 7.964, 18.662], [1.821, 5.571, 20.903], [8.584, 8.504, 15.425], [3.565, 8.334, 22.665], [8.818, 3.045, 20.711], [3.629, 5.43, 17.42], [1.803, 1.394, 17.009], [2.38, 8.175, 14.791], [5.588, 7.385, 15.422], [7.072, 6.901, 18.88], [0.164, 5.718, 16.257], [4.197, 0.543, 12.322], [8.774, 9.388, 17.246], [8.756, 1.486, 16.76], [8.807, 0.67, 15.627], [6.812, 7.72, 14.934], [1.708, 9.351, 17.114], [7.631, 0.03, 15.289]]}, "structure_after_r2SCAN": {"cell_angstrom": [10.5, 10.5, 28.0], "elements": "Si O O O O O O O O O Si Si O Si O O O O O Si O O Si Si Si O O Si O O O O O Si Si Si Si O O O Si O Si O O Si O Si O O O O O O O Si Si O O Si O Si Si O O Si O O O O O Si Hf Hf O Hf Hf O O O Hf O Hf O O O O O O O O O O O Hf Hf O O O O O O O O O O O Hf O O O Hf O Hf Hf O Hf O O Hf O Hf Hf O O Hf O O Hf O O Hf Hf O Hf O O O Hf O Hf O O Hf O Pa B O Pa O O O B O O O", "tags": "010010000000111110100001100110100011110101010110101010110010011000011110111212122212222222211122112221121221121212111212122211122111212111121221111111111111", "positions_angstrom": [[1.001, 0.464, 6.274], [0.794, 9.28, 10.021], [0.733, 9.462, 5.647], [10.414, 1.648, 5.932], [2.76, 8.932, 11.894], [9.079, 9.995, 8.611], [3.467, 5.588, 7.486], [7.79, 6.24, 5.286], [2.524, 7.428, 5.66], [0.857, 7.606, 7.598], [3.625, 1.691, 6.737], [9.263, 5.832, 5.868], [9.13, 1.818, 12.304], [4.22, 9.57, 11.637], [6.301, 1.969, 12.347], [7.63, 4.069, 12.201], [7.33, 6.646, 11.648], [1.061, 4.887, 7.835], [0.64, 0.035, 12.282], [0.24, 6.236, 8.228], [2.949, 3.075, 7.224], [9.174, 3.035, 7.965], [0.988, 7.881, 5.996], [8.161, 5.296, 11.313], [2.362, 3.749, 11.257], [4.939, 6.402, 5.337], [7.831, 2.153, 5.907], [0.097, 1.472, 11.66], [0.276, 6.454, 9.806], [4.55, 7.909, 7.418], [4.893, 1.85, 10.136], [6.599, 3.22, 7.965], [0.977, 0.293, 7.879], [2.572, 4.368, 8.098], [7.735, 2.507, 11.796], [0.052, 10.425, 9.133], [0.524, 6.206, 11.382], [7.438, 9.008, 10.463], [10.41, 6.859, 5.276], [5.378, 8.498, 12.052], [3.802, 6.824, 6.452], [7.776, 2.346, 10.176], [9.294, 2.764, 6.342], [8.08, 4.83, 9.732], [5.089, 1.95, 6.07], [6.439, 7.83, 11.011], [2.702, 3.924, 9.658], [7.906, 3.385, 8.942], [1.197, 2.676, 11.674], [3.947, 0.714, 7.971], [1.858, 5.289, 14.342], [9.305, 6.053, 7.492], [10.389, 1.215, 10.074], [6.349, 5.993, 7.447], [1.817, 5.256, 11.628], [4.779, 1.953, 11.753], [7.565, 9.588, 8.941], [6.233, 4.165, 5.511], [0.657, 7.679, 12.121], [6.339, 5.727, 5.841], [6.504, 0.295, 8.716], [4.969, 0.549, 9.184], [1.182, 9.155, 11.587], [2.498, 0.951, 5.826], [7.126, 8.416, 7.922], [6.422, 2.822, 6.378], [9.533, 4.225, 5.616], [9.661, 5.526, 11.869], [5.666, 7.175, 9.737], [3.742, 3.206, 11.986], [4.44, 9.782, 10.04], [5.906, 7.376, 8.153], [1.744, 1.761, 18.412], [8.868, 1.838, 18.448], [8.7, 3.2, 16.966], [8.802, 5.923, 22.172], [5.339, 7.004, 18.496], [1.798, 7.178, 20.587], [3.68, 5.761, 18.724], [1.801, -0.797, 20.782], [3.551, 8.59, 21.071], [5.301, 7.178, 20.589], [7.074, 4.323, 17.325], [0.054, 4.774, 22.595], [3.551, 1.967, 22.542], [8.801, 4.451, 20.786], [0.051, 7.213, 22.544], [5.299, 1.927, 20.586], [7.047, 1.966, 22.541], [7.05, 7.216, 22.547], [3.552, -0.473, 22.596], [5.319, 8.308, 16.974], [3.552, 3.098, 18.924], [5.449, 5.671, 16.632], [3.551, 3.338, 21.071], [0.051, 8.588, 21.074], [3.529, 8.336, 18.838], [8.494, 5.776, 16.646], [0.052, 1.965, 22.54], [7.05, -0.474, 22.6], [1.801, 1.928, 20.586], [6.978, 8.368, 18.937], [0.061, 3.002, 18.945], [3.552, 4.776, 22.598], [9.958, -1.086, 15.171], [8.8, 7.178, 20.589], [5.303, -0.798, 20.782], [0.152, -0.914, 17.238], [10.151, 3.568, 14.639], [5.3, 4.452, 20.782], [5.33, 3.171, 17.009], [7.05, 8.588, 21.076], [1.969, 3.165, 16.894], [1.802, 5.923, 22.169], [5.263, 1.677, 18.45], [3.201, 8.867, 15.135], [6.88, -0.86, 17.255], [8.8, -0.798, 20.786], [4.375, 6.4, 14.669], [5.302, 0.673, 22.169], [10.348, 6.65, 15.059], [8.801, 0.674, 22.171], [5.3, 5.923, 22.172], [7.049, 4.777, 22.596], [3.52, 0.602, 18.64], [3.525, -0.891, 17.11], [7.088, 0.626, 18.602], [0.052, -0.474, 22.596], [1.802, 0.675, 22.169], [0.091, 5.794, 18.253], [0.062, 8.286, 18.94], [1.828, 6.896, 18.473], [7.05, 3.339, 21.071], [2.223, 5.789, 16.728], [0.052, 3.339, 21.07], [5.242, 0.308, 16.864], [7.058, 3.11, 18.955], [10.466, 0.538, 18.612], [8.878, 6.827, 18.539], [1.804, 4.453, 20.779], [8.554, 7.378, 15.311], [3.547, 7.217, 22.541], [8.8, 1.928, 20.587], [3.604, 4.322, 17.301], [1.771, 0.279, 16.899], [2.317, 7.104, 14.735], [5.54, 6.297, 15.314], [7.05, 5.782, 18.742], [0.163, 4.562, 16.079], [4.207, 0.536, 12.329], [8.744, 8.267, 17.14], [8.778, 0.358, 16.622], [8.789, -0.472, 15.499], [6.769, 6.607, 14.824], [1.675, 8.227, 16.97], [7.596, -1.091, 15.181]]}, "run_times": ["melt and quench of 2 cells with the learned potential PET-MAD, 64 runs (156 atoms): 2,902 to 4,770 s each on 4 vCPUs (AMD EPYC).", "r²SCAN relaxation, 127 runs (156 atoms): 248 to 3,036 s each on 16 vCPUs (AMD EPYC, Intel Xeon).", "HSE06 single point, 4 runs (156 atoms): 382 to 562 s each on 16 vCPUs (AMD EPYC)."]}